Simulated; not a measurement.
{"formula": "CdCrPuO6", "space_group": "P-31c", "property": "refractive index and optical absorption", "method": {"name": "r²SCAN by independent particles, moved to HSE06's gap, without excitons, local fields, phonons or spin–orbit coupling", "program": "dft", "known_error": "We have no test on magnets, and in our tests on 54 other crystals with direct gaps over 1.2 eV, it missed the refractive index measured below the gap by 3% on average."}, "notes": ["Spin–orbit coupling, which is left out, splits a partly filled f shell, and may change the gap and this spectrum markedly.", "HSE06 can hold up moments and open a false gap in a compound that is really a metal, as many with one d electron or a mixed valence are.", "The onsets share the error of HSE06's gap. We have no test on such magnets, and in our tests on four magnetic dioxides of actinides HSE06 missed the measured gap by 0.3 eV on average.", "The remaining notes are on the crystal's structure and ground state.", "A partly filled 5f shell has several states in r²SCAN, and a calculation can end in one that is up to 0.1 eV per atom above the lowest, with another gap and another ranking of the magnetic orders.", "r²SCAN puts the filled 5f levels of plutonium too high and the empty ones too low, so the real gap may be much wider than r²SCAN's, as it was by 1.5 to 2 eV in our tests of three dioxides.", "r²SCAN can choose the wrong magnetic order, or give one to a crystal that really has none."], "caution": "Some of these results are doubtful; see the notes after them.", "structure": {"cell": {"a": 5.226, "c": 9.595}, "sites": [["Cd", "2b", 0, 0, 0], ["Cr", "2c", "1/3", "2/3", 0.25], ["Pu", "2d", "2/3", "1/3", 0.25], ["O", "12i", 0.0107, 0.364, 0.1396]], "relaxed_in": "r²SCAN", "starting_structure": "a calculated one from the Alexandria database"}, "values": {"refractive_index_at_long_wavelengths": 2.69, "electronic_permittivity": 7.24, "refractive_index_at_589_nm": 2.21, "refractive_index_at_589_nm_by_polarisation": {"across c": 2.38, "along c": 1.87}, "birefringence_at_long_wavelengths": 0.591, "birefringence_at_589_nm": 0.508, "abbe_number": null, "onset_of_direct_absorption_at_1_per_μm_eV": 1.69, "onset_above_band_gap_eV": 0.06, "onset_of_direct_absorption_at_10_per_μm_eV": 1.83, "direct_absorption_at_589_nm_per_μm": 26, "efficiency_of_an_ideal_solar_cell_0.5_μm_thick_by_direct_absorption_percent": 27.5}, "ground_state": {"method": "r²SCAN", "program": "dft", "energy_above_hull_meV_per_atom": 192, "magnetic_order": "ferromagnetic"}, "notes_on_the_results": {"notes": ["Every transition is moved up by 1.23 eV, which makes the least direct gap 1.63 eV, as in HSE06. That is also its band gap.", "The transition across r²SCAN's least direct gap, at Γ, is forbidden or nearly so: its Kane energy 2|p|²/m is under 0.01 eV. No transition at that point up to 3.0 eV higher has a mean Kane energy of 1 eV.", "The polarisations' onsets lie close together: their spread, from where one reaches 1 per μm to where all do, is 0.05 eV.", "Up to 9 eV, the mean ε₂, smoothed by 0.1 eV, has peaks of 9.3 at 2.0 eV, 5.3 at 3.4 eV, 6.2 at 6.3 eV and 6.1 at 7.7 eV.", "Light of 589 nm lies above the direct gap, so the index there is the real part of a complex one, which we haven't tested and which can change fast with the wavelength. The mean index doesn't rise from 656 nm to 486, where it is 4.16 and 1.66, so it has no Abbe number.", "Sunlight (AM1.5G) offers 24.7 mA/cm² above the band gap of 1.63 eV, of which a film 500 nm thick on a mirror, with no reflection at its front, absorbs 22.5. With only the radiative loss of a perfect absorber with that gap, a film's efficiency would be 27.5%. That is as uncertain as the absorption near the edge.", "The shift exceeds the gap that it corrects, so the strength of the absorption near the edge is uncertain. Where that absorption is strong, the index is uncertain too, even at long wavelengths. In a magnet one shift for all transitions is crude, and those within an ion's own shell, which colour many such crystals, are missing. With Pu, spin–orbit coupling could lower the edge by anything from almost nothing to about 1.2 eV, and no value from this spectrum is corrected for that. If p, d or f levels of Pu form a band edge, spin–orbit coupling mixes them, which can brighten a weak or forbidden transition, though not one that parity forbids. r²SCAN misplaces the f levels of Pu, so the transitions from or to them are unreliable.", "The remaining notes are on the crystal's structure and ground state.", "The ground state's moments on plutonium are the spins alone, without the orbital moments that spin–orbit coupling brings. The real moments on plutonium, and their order, may be quite different, or they may vanish."]}, "run_times": {"this_property": ["HSE06 single point with band energies, 2 runs (18 atoms, 48 k-points, bands at 4 k-points, spin-polarised): 3.7 to 6.0 min each on 16 vCPUs (Intel Xeon).", "PBEsol+U single point, 2 runs (18 atoms, 12 k-points, spin-polarised): 13 to 17 s each on 4 vCPUs (Intel Xeon).", "PBEsol+U search for the lowest filling of the orbitals (18 atoms, 12 k-points, spin-polarised, light settings): 3.6 min on 4 vCPUs (Intel Xeon).", "r²SCAN single point with independent-particle optics, 2 runs (18 atoms, 192 k-points, spin-polarised): 36 s (1 k-point for the optics, 55 empty bands) and 6.2 min (85 empty bands, k·p interpolation between the k-points) on 16 vCPUs (Intel Xeon).", "Together these used 4.7 vCPU-hours."]}}